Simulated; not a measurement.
{"formula": "PtAgAu2", "space_group": "Cm", "property": "Mössbauer parameters", "of": {"nucleus": "197Au"}, "method": {"name": "r²SCAN", "program": "dft", "known_error": "Those of linear gold(I) were 11 to 38% too small, and those of square-planar gold(III) up to 1.9 mm/s off, most of all where the measured one is near zero."}, "notes": ["Spin–orbit coupling is left out, which can move the gradients at and beside Pt and Au. In our tests it moved some heavy elements' by next to nothing, and Bi's in Bi₂Se₃ by over half.", "Where the asymmetry is near 1, the signs and Vzz's axis say little."], "structure": {"cell": {"a": 9.598, "b": 2.871, "c": 4.946, "beta": 100.06}, "sites": [["Pt", "2a", 0, 0, 0], ["Ag", "2a", 0.2517, 0, 0.7472], ["Au", "2a", 0.4984, 0, 0.4999], ["Au", "2a", 0.746, 0, 0.2399]], "relaxed_in": "r²SCAN", "starting_structure": "a calculated one from the Alexandria database"}, "values": {"sites": {"Au1": {"isomer_shift_mm_per_s": null, "quadrupole_splitting_mm_per_s": 1.03, "Vzz_1e21_V_per_m2": 8.55, "asymmetry": 0.95, "Vzz_axis": "at 37° to its shortest bond (to Ag)"}, "Au2": {"isomer_shift_mm_per_s": null, "quadrupole_splitting_mm_per_s": -0.88, "Vzz_1e21_V_per_m2": -7.27, "asymmetry": 0.95, "Vzz_axis": "at 36° to its shortest bond (to Pt)"}}}, "ground_state": {"method": "r²SCAN", "program": "dft", "energy_above_hull_meV_per_atom": 24, "magnetic_order": "none"}, "notes_on_the_results": {"notes": ["The parameters are for atoms at rest. Velocities are for the γ ray of 77.3 keV. The splitting has the sign of eQVzz, for the ground level's tabulated quadrupole moment Q of +547 mb (Stone, IAEA, INDC(NDS)-0833, 2021). A site's number counts its element's sites in the structure's order.", "At Au1 the isomer shift comes out as −0.18 mm/s.", "At Au2 the isomer shift comes out as −0.21 mm/s.", "By Löwdin's projections in the DFT code, Au1's d orbitals hold 9.73 electrons, and dxy + dx²−y² − (dxz + dyz)/2 − dz² is −0.03, with z along the axis of Vzz; Au2's d orbitals hold 9.77 electrons, and dxy + dx²−y² − (dxz + dyz)/2 − dz² is +0.01, with z along the axis of Vzz. These counts move charge from anions to cations, so they compare only between sites with like neighbours, and to about 0.03 electron. A positive imbalance makes Vzz more positive, but uneven p orbitals, which aren't counted, often outweigh it.", "The isomer shift is against a source in Pt, from the density at the nucleus by a straight line that is fitted to the measured shifts of 12 sites. It misses those by nearly a fifth of their range, so the shift isn't given as a value."]}, "run_times": {"this_property": ["r²SCAN single point with electric field gradients (4 atoms, 16,000 k-points): 59 s on 16 vCPUs (Intel Xeon).", "r²SCAN single point with electric field gradients on a coarser k-mesh as a check (4 atoms, 5,488 k-points): 98 s on 4 vCPUs (Intel Xeon).", "r²SCAN single point (4 atoms, 3,430 k-points): 51 s on 16 vCPUs (Intel Xeon).", "Together these used 36 vCPU-minutes."]}}